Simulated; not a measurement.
{"formula": "Ac(OH)S", "space_group": "P3m1", "property": "refractive index and optical absorption", "method": {"name": "r²SCAN by independent particles, moved to HSE06's gap, without excitons, local fields, phonons or spin–orbit coupling", "program": "dft", "known_error": "In our tests on 54 crystals with direct gaps over 1.2 eV, it missed the refractive index measured below the gap by 3% on average, while Abbe numbers were about a quarter too high, and absorption near the edge was often only half the measured."}, "notes": ["The onsets share the error of HSE06's gap. In our tests on 150 semiconductors to which it gave 1 to 4 eV, HSE06 missed the measured gap by 0.3 eV on average, and was up to about 1 eV too narrow in ionic ones.", "The remaining notes are on the crystal's structure and ground state.", "The gap in r²SCAN is typically 20 to 30% too narrow, by our tests."], "caution": "Some of these results are doubtful; see the notes after them.", "structure": {"cell": {"a": 4.331, "c": 4.327}, "sites": [["Ac", "1a", 0, 0, 0], ["O", "1b", "1/3", "2/3", 0.0776], ["H", "1b", "1/3", "2/3", 0.3026], ["S", "1c", "2/3", "1/3", 0.5424]], "relaxed_in": "r²SCAN", "starting_structure": "a calculated one from the Alexandria database"}, "values": {"refractive_index_at_long_wavelengths": 2.19, "electronic_permittivity": 4.8, "refractive_index_at_589_nm": 2.28, "refractive_index_at_589_nm_by_polarisation": {"across c": 2.3, "along c": 2.23}, "birefringence_at_long_wavelengths": 0.038, "birefringence_at_589_nm": 0.062, "abbe_number": 18, "onset_of_direct_absorption_at_1_per_μm_eV": 3.02, "onset_above_band_gap_eV": 0.03, "onset_of_direct_absorption_at_10_per_μm_eV": 4.31, "direct_absorption_at_589_nm_per_μm": 0, "efficiency_of_an_ideal_solar_cell_0.5_μm_thick_by_direct_absorption_percent": 4.1}, "ground_state": {"method": "r²SCAN", "program": "dft", "energy_above_hull_meV_per_atom": 0, "magnetic_order": "none"}, "notes_on_the_results": {"notes": ["Every transition is moved up by 0.49 eV, which makes the least direct gap 2.99 eV, as in HSE06. That is also its band gap.", "The transition across r²SCAN's least direct gap, at Γ, is allowed: its Kane energy 2|p|²/m is 2.98 eV, as a mean over polarisations (4.5 across c and 0.00 along c). That is summed over the 2 transitions within about 0.03 eV of the lowest.", "Some polarisation reaches 1 per μm at 3.00 eV, and at 3.87 eV all of them do, a spread of 0.87 eV. By axis, it is first reached at 3.00 eV across c and 3.87 eV along c.", "Up to 10 eV, the mean ε₂, smoothed by 0.1 eV, has a peak of 10 at 7.1 eV.", "Sunlight (AM1.5G) offers 1.9 mA/cm² above the band gap of 2.99 eV, of which a film 500 nm thick on a mirror, with no reflection at its front, absorbs 1.7. With only the radiative loss of a perfect absorber with that gap, a film's efficiency would be 4.1%.", "Spin–orbit coupling, which is left out, narrows the least direct gap by 0.11 eV, and may move the onsets by as much."]}, "run_times": {"this_property": ["HSE06 single point with band energies (4 atoms, 144 k-points, bands at 1 k-point): 14 s on 16 vCPUs (Intel Xeon).", "r²SCAN single point with independent-particle optics, 2 runs (4 atoms, 336 k-points): 9 s (1 k-point for the optics, 20 empty bands) and 4.1 min (27 empty bands, k·p interpolation between the k-points) on 4 vCPUs (Intel Xeon).", "Together these used 21 vCPU-minutes."]}}